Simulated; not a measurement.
{"formula": "SmSF", "space_group": "P4/nmm", "property": "surface energy and band edges", "of": {"face": "(1 0 0)", "termination": "half a plane of SmSF, with SmSF at 1.94 Å beneath it as cut"}, "method": {"name": "r²SCAN on a slab, with HSE06 for the band edges that are marked so", "program": "our DFT code", "known_error": "In our tests on ten faces, ionisation energies were on average 0.4 eV off in HSE06 and 0.8 in r²SCAN, and up to 1.1 and 1.7 too low (MgO), and seven faces' affinities 0.3 and 0.4 eV off on average, and up to 0.9 and 1.2; the surface energy is untested."}, "notes": ["The cut leaves half of one plane on each side, and a face that ends in a whole plane can have very different values.", "The cut breaks 15.0 Sm–S (2.87 Å) and 7.5 Sm–F (2.49 Å) bonds per nm², for the two new faces together.", "The band edges leave out the 4f levels of Sm, which may really lie in the gap and set the ionisation energy or the affinity.", "The slab is bare and stoichiometric. A learned potential (PET-OMat) chose its cut and starting positions, from which r²SCAN relaxed it, with its middle held. A reconstruction may have been missed.", "The remaining notes are on the crystal's structure and ground state.", "Sm is calculated as trivalent, with its 4f electrons held in the core, so their moment and levels are left out. Its PAW file is pslibrary's, regenerated with an added f projector that was set by agreement with VASP.", "Sm's empty 4f level may really lie below the conduction band, and narrow the gap.", "The gap in r²SCAN is typically 20 to 30% too narrow, by our tests."], "caution": "Some of these results are doubtful; see the notes after them.", "values": {"surface_energy_J_per_m2": 1.04, "ionisation_energy_eV": 5.69, "electron_affinity_eV": 4.04, "ionisation_energy_hse06_eV": 6.04, "electron_affinity_hse06_eV": 3.9, "gap_at_face_eV": 1.65, "tensile_surface_stress_averaged_over_directions_N_per_m": 1.0, "outer_atoms_move_out_from_slab_middle_A": {"F": 1.24, "Sm": 0.15, "S": 0.02}}, "structure": {"origin_choice": 2, "cell": {"a": 3.875, "c": 6.878}, "sites": [["Sm", "2c", 0.25, 0.25, 0.2274], ["S", "2c", 0.25, 0.25, 0.6473], ["F", "2a", 0.75, 0.25, 0]], "relaxed_in": "r²SCAN", "starting_structure": "a measured one from the Crystallography Open Database", "slab": {"atoms": 72, "thickness_A": 23.3, "surface_cell": {"a": 3.88, "b": 13.76, "gamma": 90.0}}}, "ground_state": {"method": "r²SCAN", "program": "our DFT code", "energy_above_hull_meV_per_atom": 0, "magnetic_order_without_4f_moments": "none"}, "notes_on_the_results": {"notes": ["Relaxing moves F atoms by up to 2.0 Å, so the values are of a face that has rearranged, and may no longer end as it was cut.", "The surface stress isn't converged with thickness: a thinner slab gives 1.3 N/m.", "Another cut of this face gives 0.96 J/m²."]}, "run_times": {"this_property": ["The learned potential PET-OMat, first guess at the structure, which DFT may not use (6 atoms): 13 s on 4 vCPUs (AMD EPYC).", "The learned potential PET-OMat, screening and relaxations of candidate slabs, 3 runs (at most 128 atoms): from 49 s (1 face) to 2.5 min (12 faces) on 16 vCPUs (AMD EPYC), summing to 4.2 min.", "Our DFT code, r²SCAN relaxation in a fixed cell, 2 runs (25 k-points, cell with vacuum): 14 s (12 atoms, 4 steps) and 18 s (18 atoms, 2 steps) on 4 vCPUs (AMD EPYC).", "Our DFT code, r²SCAN relaxation in a fixed cell, 6 runs (cell with vacuum): from 13 s (24 atoms, 15 k-points, 5 steps) to 69 s (72 atoms, 10 k-points, 7 steps) on 16 vCPUs (AMD EPYC), summing to 3.1 min.", "Our DFT code, r²SCAN single point, 11 runs: from 7 s (6 atoms, 144 k-points) to 35 s (48 atoms, 4 k-points, cell with vacuum) on 4 vCPUs (AMD EPYC), summing to 2.8 min.", "Our DFT code, r²SCAN single point, 5 runs (cell with vacuum): from 11 s (30 atoms, 18 k-points) to 44 s (72 atoms, 12 k-points) on 16 vCPUs (AMD EPYC), summing to 1.8 min.", "Our DFT code, r²SCAN single point with band energies, 4 runs (cell with vacuum): from 11 s (18 atoms, 36 k-points, bands at 23 k-points) to 99 s (72 atoms, 12 k-points, bands at 21 k-points) on 16 vCPUs (AMD EPYC), summing to 3.0 min.", "Our DFT code, r²SCAN single point with band energies, 2 runs (6 atoms, bands at 1 k-point): 6 s (108 k-points) and 7 s (64 k-points) on 4 vCPUs (AMD EPYC).", "Our DFT code, HSE06 single point with band energies (6 atoms, 108 k-points, bands at 2 k-points): 24 s on 16 vCPUs (AMD EPYC).", "Our DFT code, HSE06 single point, 4 runs (cell with vacuum): from 33 s (12 atoms, 16 k-points) to 9.2 min (48 atoms, 4 k-points) on 16 vCPUs (AMD EPYC), summing to 18 min.", "Together these used 8.3 vCPU-hours.", "These runs were for 4 cuts of its faces together."]}}